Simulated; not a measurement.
{"formula": "Mg3ZnO4", "space_group": "P-43m", "property": "point defect", "of": {"defect": "Al on Mg's site"}, "method": {"name": "r²SCAN supercell at one k-point, searched from several starting structures in PBEsol, corrected for its size, and set against HSE06's band edges", "program": "VASP 6.6.1, with our DFT code for the band edges and the permittivity, and pydefect 0.10.1 for the correction"}, "notes": ["Charges from +1 to −1 were calculated, in a supercell of 72 atoms whose images lie 10.2 Å apart. There, at one mean-value k-point, away from Γ, VASP relaxed nine defect structures with PBEsol, and then, with r²SCAN, the best at each charge that the defect held. A relaxation stops, often at its first step in the second functional, once it is predicted to gain under 4 meV more in the first or 8 meV in the second, and that gain is counted. One that runs out of steps may have up to 50 meV left. The size correction (after Kumagai and Oba) uses a static permittivity of 6.3.", "The remaining notes are on the crystal's structure and ground state.", "The gap in r²SCAN is typically 20 to 30% too narrow, by our tests."], "caution": "Some of these results are doubtful; see the notes after them.", "values": {"host_band_gap_eV": 4.45, "stable_charges": [1, 0], "further_charges_may_be_stable": true, "transition_levels": [{"charges": "+1/0", "above_valence_band_eV": 4.33, "below_conduction_band_eV": 0.12, "kind": "shallow donor"}], "formation_energy_with_fermi_level_at_valence_band_top_eV": {"+1": -3.32, "0": 1.01}, "formation_energy_with_fermi_level_in_mid_gap_eV": -1.09, "growth_for_these_energies": {"favours_the_defect": "most", "chemical_potentials_from_elements_at_0_K_eV": {"Al": -3.59, "Mg": -2.67}, "in_equilibrium_with": ["the phases into which the crystal would decompose, in its place", "elemental Zn", "solid MgO from the Materials Project", "solid ZnO from the Materials Project", "solid ZnAl₂O₄ from the Materials Project"]}}, "structure": {"cell": {"a": 4.557}, "sites": [["Mg", "3c", 0, 0.5, 0.5], ["Zn", "1a", 0, 0, 0], ["O", "4e", 0.2518, 0.2518, 0.2518]], "relaxed_in": "r²SCAN", "starting_structure": "a calculated one from the Alexandria database"}, "ground_state": {"method": "r²SCAN", "program": "our DFT code", "energy_above_hull_meV_per_atom": 107, "magnetic_order": "none"}, "notes_on_the_results": {"notes": ["Aligned by the mean electrostatic potential, HSE06's valence-band top lies 0.87 eV below r²SCAN's, and its conduction-band bottom 0.23 eV above r²SCAN's, whose gap is 3.36 eV with the supercell's settings. Unless it is said below, a deep level stays put while those edges move, so its depth changes by that edge's shift.", "The level (+1/0) is shallow: no deeper state of its electron was found by a search that began in PBEsol, and a hydrogen-like model with a calculated band mass of 0.33 free-electron masses binds it by roughly 0.12 eV.", "At a charge of +1, it has 4 O at 1.80 Å, where Mg had 4 O at 1.97 Å.", "These energies put the crystal 107 meV per atom above its competing phases of other formulas, so it is taken as level with them, which narrows the chemical potentials' range or fixes them.", "At a charge of −1 the extra electrons spread widely from each of the search's usual starting structures that settled in PBEsol, whose conduction band lies too low. So three distorted starting structures were relaxed again at a k-point where that band lies 0.90 eV higher. None gave a settled structure with those electrons localised in the gap. A DX centre isn't ruled out.", "O₂ is taken as no richer than at 1000 K and 1 bar, and all else is at 0 K. With the Fermi level less than 3.32 eV above the valence-band top its energy is below zero, so it would form until it had pushed the Fermi level back. No growth is in equilibrium with so unstable a crystal. Its own atoms' chemical potentials are on average 0.11 eV higher than those that are used, and one element's may be many times that, which would shift the formation energies, but not the levels.", "Only the nearest neighbours are listed, so longer bonds may be left out. HSE06 often makes so wide a gap too narrow, by a few tenths of an eV or, in the widest, by over 2 eV, so levels may lie further from one edge or both than is given, and one just inside the true gap may be missed. The edges' error also passes into the formation energies of charged states, and of those with a shallow or localised carrier.", "The remaining notes are on the crystal's structure and ground state.", "Another structure of this formula, one from the Materials Project in space group Pm-3m, lies 85 meV per atom below the crystal."], "on_the_method": {"known_error": "Twenty donors' levels were 0.15 eV from measured ones on average, but the seven deeper than 0.1 eV were 0.4 off and the worst 1.4; formation energies were 0.5 eV off for Schottky and Frenkel pairs, nearly all in halides, and a like calculation of neutral oxygen vacancies was 0.8 eV off."}}, "run_times": {"this_property": ["Our DFT code, r²SCAN single point (8 atoms, 5×5×5 k-mesh): 5 s on 4 vCPUs (AMD EPYC).", "Our DFT code, HSE06 single point with band energies (8 atoms, 54 k-points, bands at 1 k-point): 9 s on 16 vCPUs (AMD EPYC).", "Our DFT code, r²SCAN single point with band energies (8 atoms, 256 k-points, bands at 4 k-points): 7 s on 4 vCPUs (AMD EPYC).", "Our DFT code, r²SCAN DFPT Γ-point phonons, permittivity and Born charges with their ground state (8 atoms, 5×5×5 k-mesh, further k-points of its own for the field's response): 24 s on 4 vCPUs (AMD EPYC).", "pydefect, finite-size charge corrections, 8 runs: 2 to 3 s each on 4 vCPUs (AMD EPYC), summing to 20 s.", "Its runs, timed or not, include those on the perfect crystal, and any on an element, but not those behind its hull of competing phases."]}}